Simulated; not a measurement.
{"formula": "Ag2TiV2Se6", "space_group": "C2/m", "property": "relaxed structure and formation energy", "method": {"name": "r²SCAN", "program": "dft", "known_error": "On magnetic metals in our tests, it missed measured formation enthalpies by 0.08 eV per atom and volumes by 2% on average. Its competing phases and elements may have used any of our builds. Put on one zero, their energies agreed within 0.13 meV per atom in nine of ten, but about one magnetic run in fifty ended in another state."}, "notes": ["The hull is built from a list of measured and predicted phases of these elements, in the same method. Most of those were relaxed by a learned potential and then loosely by DFT, which in a few left the potential's cell as it was.", "In our tests the cohesive energies of 22 transition metals missed by 0.4 eV per atom on average, and a compound carries its elements' errors in proportion.", "The states at the Fermi level are averaged over about 0.1 eV.", "A label such as Se1 counts that element's sites, in the structure's order.", "Our list of phases has no other structure of this formula, so none was compared.", "Without a U, r²SCAN can turn an insulating sulfide or selenide with moments into a metal, as r²SCAN did GaV₄S₈ in our tests, though most such metals had no gap in HSE06 either.", "r²SCAN can give a metal moments that are too large, or that the real one lacks, and can choose the wrong order."], "caution": "Some of these results are doubtful; see the notes after them.", "structure": {"cell": {"a": 6.318, "b": 10.93, "c": 6.697, "beta": 92.8}, "sites": [["Ag", "4g", 0, 0.3282, 0], ["Ti", "2c", 0, 0, 0.5], ["V", "4h", 0, 0.3497, 0.5], ["Se", "4i", 0.317, 0, 0.2665], ["Se", "8j", 0.1707, 0.1675, 0.7149]], "relaxed_in": "r²SCAN", "before_relaxation": {"source": "a calculated one from the Alexandria database", "space_group": "C2/m", "cell": {"a": 6.214, "b": 10.958, "c": 7.172, "beta": 99.83}, "sites": [["Ag", "4g", 0, 0.3578, 0], ["Ti", "2c", 0, 0, 0.5], ["V", "4h", 0, 0.356, 0.5], ["Se", "4i", 0.2881, 0, 0.2701], ["Se", "8j", 0.199, 0.1712, 0.7007]]}}, "values": {"formation_energy_eV_per_atom": -0.81, "energy_above_hull_meV_per_atom": 36, "cohesive_energy_eV_per_atom": 3.99, "band_gap_eV": 0.0, "states_at_fermi_level_per_eV_per_atom": 0.19, "unenhanced_sommerfeld_coefficient_mJ_per_K2_per_mol_of_atoms": 0.46, "density_g_per_cm3": 6.03, "volume_Å3_per_atom": 21.0, "magnetic_order": "ferromagnetic", "kind_of_order_is_decided_in_this_method": false, "net_moment_μB_per_formula_unit": 4.01, "dimensions_of_bonding": 3, "is_polar": false, "nearest_neighbours_Å": {"V–Se": 2.51, "Ti–Se": 2.54, "Ag–Se": 2.76}, "neighbours": {"Ag": "6 Se (2 at 2.76, 2 at 2.85 and 2 at 2.87 Å) [AgSe₆ octahedron, angles 79 to 104°]", "Ti": "6 Se (4 at 2.54 and 2 at 2.60 Å) [TiSe₆ octahedron]", "V": "6 Se (2 at 2.51, 2 at 2.59 and 2 at 2.66 Å) and 1 V at 3.28 Å [VSe₆ octahedron, angles 83 to 98°]", "Se1": "2 V at 2.51 Å, 1 Ti at 2.60 Å and 2 Ag at 2.87 Å", "Se2": "1 Ti at 2.54 Å, 2 V at 2.59 and 2.66 Å and 2 Ag at 2.76 and 2.85 Å"}, "shortest_distances_of_other_pairs_Å": {"Ag–V": 3.36, "Ti–V": 3.56, "Ag–Ag": 3.59}, "lowest_mixture_of_other_formulas": [{"formula": "V5Se8", "space_group": "C2/m", "share_of_atoms": 0.295, "formation_energy_eV_per_atom": -0.98, "structure_is_from": "the Materials Project"}, {"formula": "Ag2Se", "space_group": "P2_12_12_1", "share_of_atoms": 0.273, "formation_energy_eV_per_atom": -0.132, "structure_is_from": "the Materials Project"}, {"formula": "TiSe2", "space_group": "P-3m1", "share_of_atoms": 0.273, "formation_energy_eV_per_atom": -1.297, "structure_is_from": "the Materials Project"}, {"formula": "V3Se4", "space_group": "C2/m", "share_of_atoms": 0.159, "formation_energy_eV_per_atom": -1.047, "structure_is_from": "the Materials Project"}], "energy_above_that_mixture_meV_per_atom": 36}, "notes_on_the_results": {"notes": ["DFT reaches this structure both by itself and after a learned potential has taken the relaxation's first steps. No distortion of lower symmetry was looked for, except any that an order of spins or orbitals brings, so the crystal may be unstable against one.", "Through its 6 Se, Ag shares faces with 2 V, edges with 3 Ag, and corners with 6 Ti and 6 V. Through its 6 Se, Ti shares edges with 6 V, and corners with 12 Ag. Through its 6 Se, V shares faces with 2 Ag, edges with 3 Ti and 3 V, and corners with 6 Ag.", "The formation energy is relative to fcc Ag, ω-Ti (lower in r²SCAN than its usual form), bcc V and trigonal Se.", "The magnetic order is undecided, since the lowest states are too close to rank with confidence.", "It has no gap, as the valence and conduction bands overlap, by at least 0.21 eV."]}, "run_times": {"relaxation_and_ground_state": ["The learned potential PET-OMat, first guess at the structure, which DFT may not use (11 atoms): 13 s on 4 vCPUs (AMD EPYC).", "r²SCAN single point, 3 runs (11 atoms): from 16 s (45 k-points, spin-polarised) to 33 s (144 k-points, light settings) on 4 vCPUs (Intel Xeon), summing to 66 s.", "r²SCAN single point, 24 runs (spin-polarised): from 7 s (11 atoms, 144 k-points, light settings) to 1.7 min (22 atoms, 96 k-points, light settings) on 16 vCPUs, summing to 12 min.", "r²SCAN relaxation, 5 runs (spin-polarised): from 9 s (11 atoms, 60 k-points, 2 steps) to 1.8 min (11 atoms, 180 k-points, 14 steps) on 16 vCPUs, summing to 4.3 min.", "r²SCAN single point with band energies, 3 runs (11 atoms, 384 k-points, spin-polarised): from 43 s (bands at 25 k-points) to 1.7 min (bands at 275 k-points) on 16 vCPUs (Intel Xeon), summing to 3.2 min.", "Together these used 5.2 vCPU-hours."]}}